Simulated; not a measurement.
{"formula": "Mg2Ni2AgZn5", "space_group": "P4/mbm", "property": "plasma frequency and Fermi velocity", "method": {"name": "r²SCAN", "program": "The DFT code and BoltzTraP2 26.3.1", "known_error": "In our tests on 28 metals, its plasma frequencies missed the measured ones by 13% in the median and were mostly too high, most of all in the magnets Fe and FeSn, at 1.7 and 2.6 times the measured."}, "notes": ["BoltzTraP2 interpolated the bands from 3102 irreducible k-points. The sums over the Fermi surface are at 300 K, without spin–orbit coupling. The plasma frequency is Drude's, unscreened. All electrons are taken to have one mean free path λ, which isn't calculated. Correlations that make electrons heavier are left out."], "structure": {"cell": {"a": 8.725, "c": 3.876}, "sites": [["Mg", "4g", 0.1747, 0.6747, 0], ["Ni", "4g", 0.3823, 0.8823, 0], ["Ag", "2a", 0, 0, 0], ["Zn", "2c", 0, 0.5, 0.5], ["Zn", "8j", 0.0735, 0.2084, 0.5]], "relaxed_in": "r²SCAN", "starting_structure": "a calculated one from the Alexandria database"}, "values": {"plasma_frequency_eV": 5.34, "rms_fermi_velocity_1e5_m_per_s": 6.64, "resistivity_times_mean_free_path_1e-16_ohm_m2": 12.3, "lowest_plasma_frequency_eV": 5.04, "highest_plasma_frequency_eV": 5.91, "resistivity_times_mean_free_path_along_best_axis_1e-16_ohm_m2": 11.1, "resistivity_times_mean_free_path_along_worst_axis_1e-16_ohm_m2": 13.0}, "ground_state": {"method": "r²SCAN", "program": "dft", "energy_above_hull_meV_per_atom": 72, "magnetic_order": "none"}, "notes_on_the_results": {"notes": ["The plasma frequency is 5.04 eV in the ab plane and 5.91 along c, with a root mean square of 5.34. On their own k-mesh, these sums have 0.37 states per eV and atom at the Fermi level.", "The resistivity times λ is 13.0 × 10⁻¹⁶ Ω m² in the ab plane and 11.1 along c, with a harmonic mean of 12.3."]}, "run_times": {"this_property": ["r²SCAN single point with band energies, 15 runs (20 atoms, 160 k-points): from 15 s (bands at 90 k-points) to 2.2 min (bands at 776 k-points) on 16 vCPUs, summing to 16 min.", "BoltzTraP2, band interpolation and Boltzmann transport, 6 runs (20 atoms, 12 bands): from 7 s (40 irreducible k-points) to 97 s (3,102 irreducible k-points) on 4 vCPUs (AMD EPYC), summing to 2.5 min.", "Together these used 4.3 vCPU-hours."]}}